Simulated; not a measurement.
{"formula": "CaWO4", "space_group": "I4_1/a", "property": "point defect", "of": {"defect": "W on Ca's site"}, "method": {"name": "r²SCAN supercell at one k-point, searched from several starting structures in PBEsol, corrected for its size, and set against HSE06's band edges", "program": "VASP 6.6.1, with our DFT code for the band edges and the permittivity, and pydefect 0.10.1 for the correction", "known_error": "This sort of defect wasn't checked systematically, but donors' levels deeper than 0.1 eV were 0.4 eV from measured ones on average, and anion vacancies' 0.6 eV; formation energies were 0.5 eV off for Schottky and Frenkel pairs, nearly all in halides, and a like calculation of neutral oxygen vacancies was 0.8 eV off."}, "notes": ["Charges from +4 to −4 were calculated, in a supercell of 60 atoms whose images lie 10.0 Å apart. There, at one mean-value k-point, away from Γ, VASP relaxed 40 defect structures with PBEsol, and then, with r²SCAN, the best at each charge that the defect held. A relaxation stops, often at its first step in the second functional, once it is predicted to gain under 4 meV more in the first or 8 meV in the second, and that gain is counted. One that runs out of steps may have up to 50 meV left. The size correction (after Kumagai and Oba) uses a static permittivity of 9.3 to 10.9 by axis.", "Where W has a partly filled d or f shell, its levels are less sure, since r²SCAN misplaces such a shell.", "The remaining notes are on the crystal's structure and ground state.", "In a wide-gap oxide of Ti, V, Nb, Ta, Mo or W, the gap in r²SCAN is typically 0 to 15% below the measured edge of absorption, by our tests."], "caution": "Some of these results are doubtful; see the notes after them.", "structure": {"origin_choice": 2, "cell": {"a": 5.243, "c": 11.342}, "sites": [["Ca", "4a", 0, 0.25, 0.125], ["W", "4b", 0, 0.25, 0.625], ["O", "16f", 0.1533, 0.0086, 0.711]], "relaxed_in": "r²SCAN", "starting_structure": "a measured one from the Crystallography Open Database"}, "values": {"host_band_gap_eV": 5.69, "growth_for_these_energies": {"favours_the_defect": "most", "chemical_potentials_from_elements_at_0_K_eV": {"W": 0.0, "Ca": -4.64}, "in_equilibrium_with": ["solid WO₂ from the Materials Project"]}, "opposite_growth": {"chemical_potentials_from_elements_at_0_K_eV": {"W": -7.29, "Ca": -5.57}, "in_equilibrium_with": ["O₂ gas at 1000 K and 1 bar", "solid Ca₃WO₆ from the Materials Project"], "adds_to_formation_energy_eV": 6.36}, "unpaired_electrons": {"+4": 0, "+3": 1, "+2": 2, "+1": 1, "0": 0, "-1": 1, "-2": 0, "-3": 1}}, "ground_state": {"method": "r²SCAN", "program": "our DFT code", "energy_above_hull_meV_per_atom": 0, "magnetic_order": "none"}, "notes_on_the_results": {"notes": ["Aligned by the mean electrostatic potential, HSE06's valence-band top lies 0.70 eV below r²SCAN's, and its conduction-band bottom 0.45 eV above r²SCAN's, whose gap is 4.53 eV with the supercell's settings. These values leave out spin–orbit coupling, which narrows the ground state's gap by 0.04 eV. Unless it is said below, a deep level stays put while those edges move, so its depth changes by that edge's shift.", "At a charge of +4, it has 8 O at 1.97 to 2.19 Å, where Ca had 8 O at 2.44 to 2.47 Å. At a charge of +3, with one unpaired electron and 86% of the atoms' spin on one W, it has 8 O at 2.12 Å, where Ca had 8 O at 2.44 to 2.47 Å. At a charge of +2, with two unpaired electrons and 84% of the atoms' spin on one W, it has 8 O at 2.16 to 2.21 Å, where Ca had 8 O at 2.44 to 2.47 Å. At a charge of +1, with one unpaired electron and 75% of the atoms' spin on one W, it has 8 O at 2.19 to 2.28 Å, where Ca had 8 O at 2.44 to 2.47 Å. At a charge of −1, with one unpaired electron and 80% of the atoms' spin on one W, it has 4 O at 1.92 to 2.16 Å, where Ca had 8 O at 2.44 to 2.47 Å (of which 4 O are now 3.22 to 3.50 Å away), and lies 1.3 Å off the site.", "At a charge of −4 it or the atoms near it can rearrange, but the best such structure that was found misses being stable by 0.06 eV where it comes nearest: it has 4 O at 2.05 to 2.18 Å, where Ca had 8 O at 2.44 to 2.47 Å (of which 4 O are now 3.47 to 3.80 Å away), and lies 1.5 Å off the site.", "At a charge of +3 the defect can capture an electron from the conduction-band bottom, which frees 2.89 eV. The atoms then move, by 1.8 amu^½ Å in mass-weighted distance, and give 0.69 eV to phonons, so the emission peaks at 2.20 eV. Of that relaxation, 0.29 eV is the correction for the cell's size, mostly for the ions' polarisation beyond it. The motion and its forces are only those within the cell. By the forces that set off that motion, the phonons' mean energy is 64 meV, and so the Huang–Rhys factor is 11. That makes the band 0.50 eV wide at half its height in the cold, and 0.54 eV at 300 K. The two states' parabolas cross 1.7 eV up, which is the classical barrier to capture without light. Any error in HSE06's gap passes into these energies. Stiff modes rule the phonons' mean energy, so the Huang–Rhys factor is a lower bound. The electron is taken from its band's edge, though by this method it first traps itself in this crystal, by 0.82 eV, which would lower the zero-phonon line by as much. In our tests in GaN, this method's emission peaks were 0.15 to 0.9 eV too low.", "The closed shell at a charge of 0 came out unstable beside a stable open one, from whose structure it wasn't started. So a lower form or spin of it may have been missed, and its energy and levels aren't settled. The closed shell at a charge of −2 came out unstable beside a stable open one, from whose structure it wasn't started. So a lower form or spin of it may have been missed, and its energy and levels aren't settled.", "These numbers aren't settled, and are only for information. The charges that came out stable are +4, +3, +2, +1, −1 and −3. With the Fermi level at the valence-band top, the formation energy came out at 4.62 eV at a charge of 0 and 13.73 eV at −2. Counted from the valence-band top, the runs put the level (+1/−1) at 4.21 eV and the level (−1/−3) at 4.92 eV.", "O₂ is taken as no richer than at 1000 K and 1 bar, and all else is at 0 K. With the Fermi level less than 2.20 eV above the valence-band top its energy is below zero, so it would form until it had pushed the Fermi level back.", "The size correction reaches 2.6 eV, so the energy at a charge of +4 and −4 is less sure. Its structure at a charge of 0, −2 and −3 isn't described here, and may differ by bonds that are broken or made. Each charge's spin was chosen in PBEsol, at a k-point that splits degenerate levels, so a higher one may be the true one. Places off the site weren't searched at a charge of +4, and so small an ion may lie lower at one. Only the nearest neighbours are listed, so longer bonds may be left out. In such a compound of W, HSE06's gap may be too wide as well as too narrow, and the levels' depths err with it. The edges' error also passes into the formation energies of charged states, and of those with a shallow or localised carrier.", "The remaining notes are on the crystal's structure and ground state.", "An estimate puts this formula's other structure higher. It rests on a stored DFT result in our DFT code's r²SCAN+rVV10, shifted by a fit to the scale of our DFT code's r²SCAN. Only the shift depends on a structure that a learned potential relaxed."]}, "run_times": {"this_property": ["Our DFT code, r²SCAN single point (12 atoms, 75 k-points): 6 s on 4 vCPUs (AMD EPYC).", "Our DFT code, HSE06 single point with band energies (12 atoms, 32 k-points, bands at 1 k-point): 16 s on 16 vCPUs (AMD EPYC).", "Our DFT code, r²SCAN single point with band energies (12 atoms, 128 k-points, bands at 4 k-points): 9 s on 4 vCPUs (AMD EPYC).", "Our DFT code, r²SCAN DFPT Γ-point phonons, permittivity and Born charges with their ground state (12 atoms, 75 k-points, further k-points of its own for the field's response): 15 s on 16 vCPUs (AMD EPYC).", "pydefect, finite-size charge corrections, 43 runs: 2 to 4 s each on 4 vCPUs, summing to 93 s.", "Its runs, timed or not, include those on the perfect crystal, and any on an element, but not those behind its hull of competing phases."]}}